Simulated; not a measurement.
{"fragment": "HCO", "formula": "CHO", "covered_by": "CH2CHCHCH2*, 2 in the cell, or 2.0 a nm²", "face": "Ru(0001)", "about": "Part of a network of reactions for the thermal atomic layer deposition of Ru on itself. The slab was cut from the crystal at rev-vdW-DF2's lattice (a = 2.711, c = 4.276 Å), and is 6.4 Å thick, with its lowest 50% of atoms held. In rev-vdW-DF2's tests of this slab with Cl, CO and an adatom, a finer k-mesh than the energies' moved an energy of adsorption by up to 0.01 eV (0.5%), a wider cell (where the site was the same) by 0.01 eV (0.6%), and more held layers by 0.07 eV (3.3%), where the percentages are of those energies' mean size.", "method": "Plane-wave PAW DFT in our DFT code. rev-vdW-DF2 made the structures and vibrations, from starts that learned potentials proposed, and r²SCAN+rVV10, optB88-vdW and RPBE are single points on those structures. optB88-vdW is close kin to rev-vdW-DF2, so their agreement shows little. RPBE has no dispersion, so it binds large fragments too weakly, to the slab and to each other. A star marks what is adsorbed. Energies are electronic, with no zero-point energy unless they say so. PET-MAD ran with D3 dispersion. The slab is Ru64, with its lowest 32 atoms held, in a cell of 1.02 nm² by 22.5 Å, with a dipole correction. Its k-mesh is 2×2 shifted for structures and 3×3 shifted for energies, which are extrapolated from a Gaussian smearing of 0.2 eV. Each energy had a search for lower electronic states. rev-vdW-DF2's also tested for a magnet, and the other methods have spin only where it found one. In a bond or a structure the slab's atoms are marked (s) and the layer's (l), and z is from the slab's highest atom under the layer alone. Atoms count as bonded within 1.22 times the sum of their covalent radii plus 0.1 Å, and hollows of different stacking aren't told apart. Wavenumbers are with the slab held still, so by the reduced mass the stretch of a bond to one of its atoms is too low, by up to about half where that atom is much the lighter. The layer is held still too, so the stretch of a heavy atom's bond to one of its light atoms can be several times too low. The layer's copies are spectators, and whatever the equation names is added to them. Every structure has that same count, which stay whole on the slab but are arranged anew, and its energy is taken against the layer alone, as its own search arranged it, which needn't be the lowest way. What is added can squeeze the spectators into the rest of a small cell, which can cost more than on a wide face at this coverage. Only a metal atom that is added, bare or in a complex, may bond to spectators, and not if one of its ligands is their like. Any other bond to one counts as another species, and so as another step. Whether such a layer would form, or last at a process's temperature, isn't tested here.", "the_layer_alone_in_rev-vdW-DF2": {"copies_by_their_bonds": {"C to 1 Ru (×2); C to 2 Ru; C to 3 Ru": 2}}, "known_errors": ["Against 9 binding energies of H, O and small molecules on Ru, Rh and Ir, derived from measurements, the mean absolute error was 0.33 eV (29% of the mean size) in rev-vdW-DF2, 0.49 (43%) in r²SCAN+rVV10, 0.33 (29%) in optB88-vdW and 0.29 (25%) in RPBE. In rev-vdW-DF2, all of them were too strong. RPBE's error is mostly that of NH₃ and two alkanes, which it binds too weakly or not at all. In rev-vdW-DF2, 7 differences between them of over 0.2 eV (0.61 on average) were 25% off, and 100% had the right sign. So rev-vdW-DF2 missed our pass mark (0.2 eV and 25%, with differences under 50% off and 85% right in sign). Trends between faces are barely tested. No measured case had a halogen, a precursor or a large ligand, or was on Mo or a compound.", "That check is of clean faces. Among spectators only two values were checked, water's binding among O on Ru and CO's barrier to burning among O on Rh (with 0.44 of a layer, against the measured 0.5), and the mean absolute error was 0.18 eV (20% of the mean size) in rev-vdW-DF2, 0.33 (37%) in r²SCAN+rVV10, 0.18 (21%) in optB88-vdW and 0.27 (30%) in RPBE. These are too few for a pass.", "A lower arrangement may exist. A fragment that is no step's reactant has seldom had such a start.", "Of 161 random states and tops on covered faces, a search twice as long from another seed found one lower by over 0.1 eV for 29 (18%), by 1.12 eV at most, and only a higher one for 25. It found one for 1 of the 2 that had none.", "In 14 random cases with no spin in the narrower cells, VASP's r²SCAN+rVV10 gave the saddles' heights over their two ends within 0.008 eV of this program's on average (1.0% of their mean size), and 0.04 eV at worst."], "search": "The learned potential PET-MAD relaxed 72 starts, and then 32 changes to the lowest. Some were set aside, as it broke up (4 starts); it bonded to a spectator (2 starts). Another learned potential relaxed the lowest again. DFT relaxed 5 of the proposed structures.", "reaction": "CH4(g) + H2O(g) → HCO* + 2.5 H2(g)", "its_energy_eV": {"covered": {"rev-vdW-DF2": 1.08, "r²SCAN+rVV10": 1.22, "optB88-vdW": 0.97, "RPBE": 1.83, "range": "0.86 eV, 67% of their mean size (0.25 eV without RPBE)", "signs": "agree"}}, "in_rev-vdW-DF2": {"bonded": "C to 2 Ru; O to 1 Ru", "bonds_to_the_slab_Å": {"C1–Ru(s)": [2.01, 2.24], "O3–Ru(s)": [2.14]}, "own_bonds_Å": {"C1–H2": 1.11, "C1–O3": 1.33}, "bader_charge_e": -0.67, "bader_charges_e": {"C1": 0.33, "H2": 0.03, "O3": -1.02}, "work_function_eV": {"the_layer_alone": 3.98, "with_it": 4.0}, "wavenumbers_cm-1": "74 206 263 356 539 684 1121 1207 2847", "to_the_nearest_spectators_Å": ["H2–H(l) 2.30", "O3–H(l) 2.73"], "structure_Å": "C1 0.00 0.00 1.62; H2 0.02 -0.66 2.52; O3 0.64 1.15 1.82; Ru(s) -1.15 -0.21 -0.01; Ru(s) 1.52 -0.24 -0.01; Ru(s) 0.20 2.12 -0.04; H(l) -0.49 -2.88 2.22; H(l) 3.29 1.52 2.31"}, "notes": ["So that value says nothing of the layer's effect, and isn't given."], "doubts": ["Some of these results are doubtful; see the notes after them."], "notes_on_the_results": {"doubts": ["In rev-vdW-DF2 1 of 5 starts of HCO* didn't stay as they were. The lowest of those became CO* + H*, 0.80 eV below the given state, which may be short-lived."]}, "run_times": ["a search for a fragment's layers with the learned potential PET-MAD (124 atoms): 1,649 s on 16 vCPUs (AMD EPYC).", "anneals by molecular dynamics, and relaxations with a learned potential, and not DFT (84 atoms): 85 s on one shared H100.", "relaxations with a learned potential, and not DFT, 2 runs (84 to 87 atoms): 1 s each on one shared H100.", "rev-vdW-DF2 relaxation of a slab in our DFT code, 9 runs (84 to 87 atoms): 66 to 568 s each on 16 vCPUs (AMD EPYC, Intel Xeon).", "rev-vdW-DF2 single point on a slab in our DFT code, with a search for lower electronic states, 4 runs (84 to 87 atoms): 41 to 842 s each on 16 vCPUs (AMD EPYC, Intel Xeon).", "a search for a fragment's poses with the learned potential PET-MAD (67 atoms): 106 s on 16 vCPUs (AMD EPYC).", "a search for a fragment's poses among spectators with the learned potential PET-MAD (87 atoms): 238 s on 16 vCPUs (Intel Xeon).", "r²SCAN+rVV10 single point on a slab in our DFT code, with a search for lower electronic states, 2 runs (84 to 87 atoms): 154 to 284 s each on 16 vCPUs (AMD EPYC, Intel Xeon).", "optB88-vdW single point on a slab in our DFT code, with a search for lower electronic states, 2 runs (84 to 87 atoms): 76 to 137 s each on 16 vCPUs (AMD EPYC, Intel Xeon).", "RPBE single point on a slab in our DFT code, with a search for lower electronic states, 2 runs (84 to 87 atoms): 59 to 71 s each on 16 vCPUs (AMD EPYC, Intel Xeon).", "rev-vdW-DF2 force constants of an adsorbate by finite differences in our DFT code (87 atoms): 481 s on 16 vCPUs (Intel Xeon)."]}